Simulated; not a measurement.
{"property": "adsorption energy", "adsorbate": "NH2", "adsorbate_name": "amino radical", "adsorbate_formula": "H2N", "surface": "bare Ru(0001)", "series": ["Adsorption of NHx on bare Ru(0001), changing the number of H", "Adsorption of the radicals CH3, NH2, OH and F on bare Ru(0001), changing the element", "Adsorption of NH2 on the close-packed faces of bare metals, changing the metal", "Adsorption of NH2 on the metals, nitrides and oxides that meet in selective deposition, changing the surface", "Adsorption of NH2 on Ru(0001), changing how the surface is ended"], "definition": "The energy of the slab with one adsorbate, less those of the relaxed clean slab and the free adsorbate, so that a negative one means binding. It has no zero-point, thermal or spin–orbit term.", "method": "Plane-wave PAW DFT, with a dipole correction and Gaussian smearing of 0.2 eV, extrapolated to none. r²SCAN+rVV10 relaxed the slabs at a cutoff of 570 eV with a shifted 2×2 mesh, and their energies are single points with a shifted 3×3 mesh. rev-vdW-DF2, vdW-DF2 and RPBE each relaxed the lowest structure and its references again, with no search of its own (so a looser form may be lower in it) and with the slab scaled to its own lattice, at 510 eV (570 for vdW-DF2). The free adsorbate is in a box, at Γ with 0.01 eV of smearing. The DFT code's cutoffs are the middle of a smooth edge, and its single points have its search for lower electronic states. The slab's runs have no spin, and that with the adsorbate was tested for a magnetic state.", "slab": "The slab was cut from the bulk crystal, with 4 atomic layers. The lowest 2 are held at the bulk's places. Its cell has 64 Ru, and one adsorbate on one side, which is 0.99 per nm².", "search": "The learned potential PET-MAD with D3 and another learned potential proposed poses from 208 starts and 24 further moves. DFT took a few steps in 7 trials, and went on to relax 3. The search was for the whole molecule, and didn't look for its reactions, whose products may lie much lower. Starts were put in contact, so a barrier may lie between the gas and a structure here.", "known_errors": "Against 21 measured energies of atoms, CH₃, CO and NO on late transition metals, most at a higher coverage than ours, r²SCAN+rVV10 failed our check. It missed them by 0.55 eV on average (23% of their mean), always binding too strongly, and changes between like cases by 0.14 eV (38%). The other methods' errors in the energies were 20% in rev-vdW-DF2, 8% in vdW-DF2 and 8% in RPBE. For CO and NO alone r²SCAN+rVV10's error was 51%, and it put CO on another site on 4 of 5 metals where it is measured on top. Against the RPA on its own structures, on Cu, Ru, Mo and TiN, r²SCAN+rVV10 bound molecules more strongly by 0.42 eV on average (44%, in 38 cases), and atoms and radicals by 0.45 eV (12%, in 17). rev-vdW-DF2 did so by 21% and 13%. In 70 random cases, two searches that were at least as thorough as this one differed by over 0.05 eV in five (by up to 1.2 eV, or about 50%), and in a sixth only one of them found a minimum with the molecule whole. So a lower structure is missed in a few per cent or more. In 25 cases, 1.3 to 2 times the area moved the energy by 0.02 eV on average (1%), and 0.19 at most. On ten metallic faces two more held layers moved CO's and O's energies by 0.06 eV on average (2%), and by 0.13 at most.", "adsorption_energy_eV": {"r²SCAN+rVV10": -3.27, "rev-vdW-DF2": -3.34, "vdW-DF2": -2.73, "RPBE": -2.69}, "agreement": "The 4 functionals agree on the sign. They span 0.65 eV, or 20% of r²SCAN+rVV10's value.", "in_r²SCAN+rVV10": {"geometry": {"about": "A bond here is a distance within 0.4 Å of the sum of two covalent radii, or 0.3 Å with H.", "binding": "Its N is bonded to 2 Ru of the surface.", "bonds_to_the_surface": {"adsorbate N (which had bonds to 2 H) to surface Ru": {"ang": [2.11, 2.11], "bond_index_ICOBI": [0.47, 0.47]}}, "height_of_its_lowest_N_over_the_outermost_Ru_ang": 1.71, "its_most_changed_bonds_free_and_adsorbed_ang": {"N–H": [[1.026, 1.016], [1.026, 1.016]]}, "angles_free_and_adsorbed_deg": {"at its bonded N": [[102.8], [107.4]]}, "largest_move_in_the_slab_but_for_H_ang": {"Ru": 0.08}, "shortest_distance_to_its_periodic_images_ang": 9.4}, "parts_of_the_energy_eV": {"straining_the_slab": 0.12, "straining_the_adsorbate": 0.02, "joining_the_two_in_those_shapes": -3.41}, "rVV10's_term_within_the_whole_eV": -0.18, "bader_charges_e": {"net_on_the_adsorbate's_atoms": -0.36, "at_its_closest_bonds_before_and_after": {"adsorbate N (which had bonds to 2 H)": [-0.67, -1.12], "surface Ru": [-0.06, 0.15]}}, "dipole_of_the_free_adsorbate_debye": 1.77, "work_function_clean_and_covered_eV": [5.15, 4.7], "d_band_centre_of_the_clean_site_from_the_fermi_level_eV": {"Ru": -1.59}, "moments_muB": {"free_adsorbate": 1.0, "clean_slab": 0.0, "slab_with_the_adsorbate": 0.0, "of_which_on_the_adsorbate_by_hirshfeld": 0.0}, "vibrations": {"about": "Harmonic and unscaled. The slab is fixed. Modes against the surface are rough, and those under 100 cm⁻¹ aren't listed.", "free_per_cm": [3455, 3361, 1531], "adsorbed_per_cm": [3513, 3425, 1553, 711, 647, 621, 488, 304, 151], "change_of_zero_point_energy_on_adsorption_eV": 0.19}, "structure": {"about": "In Å, from the slab's nearest atom, with z along the outward normal.", "cell_ang": [[10.788, 0.0, 0.0], [-5.394, 9.343, 0.0], [0.0, 0.0, 23.0]], "adsorbate": ["N 1.31 -0.06 1.65", "H 1.31 -0.89 2.24", "H 1.31 0.75 2.25"], "nearest_atoms_of_the_slab": ["Ru 0.00 0.00 0.00", "Ru 2.63 0.00 0.00", "Ru 1.31 -2.39 -0.10", "Ru 1.32 2.39 -0.09", "Ru -1.39 -2.35 -0.06", "Ru 4.02 -2.34 -0.07", "Ru 1.32 0.77 -2.12", "Ru -1.39 2.34 -0.07", "Ru 4.02 2.35 -0.07", "Ru -0.04 -1.55 -2.12"]}}, "as_the_other_functionals_relaxed_it": {"rev-vdW-DF2": {"lattice_longer_by_percent": 0.5, "bond_from_its_N_to_Ru_ang": 2.11}, "vdW-DF2": {"lattice_longer_by_percent": 3.6, "bond_from_its_N_to_Ru_ang": 2.17}, "RPBE": {"lattice_longer_by_percent": 1.4, "bond_from_its_N_to_Ru_ang": 2.13}}, "orbital_levels_from_the_vacuum_eV": {"about": "An empty level within 1.2 eV of the vacuum is left out.", "r²SCAN+rVV10": {"free_adsorbate": {"highest_filled": -7.51, "lowest_empty": -3.56}}}, "runs_below": "They are those on the slab with its adsorbate, and any that ran out of memory. The references' had like inputs, and are left out with their warnings. The first steps were stopped after six on purpose, which the DFT code can call a failure.", "run_times": ["relaxations with a learned potential, and not DFT (67 atoms): 9 s on one shared H100.", "search for poses with the learned potential PET-MAD-S 1.6.0 and D3 (67 atoms): 417 s on 16 vCPUs (AMD EPYC).", "r²SCAN+rVV10 first steps from several poses in the DFT code, 2 runs (67 atoms): 493 to 558 s each on 8 vCPUs (AMD EPYC).", "r²SCAN+rVV10 relaxation, 2 runs (67 atoms): 197 to 206 s each on 8 vCPUs (AMD EPYC).", "r²SCAN+rVV10 forces at displaced structures, for vibrations, in the DFT code (67 atoms): 1,109 s on 8 vCPUs (AMD EPYC).", "r²SCAN+rVV10 single point (67 atoms): 1,114 s on 16 vCPUs (AMD EPYC).", "rev-vdW-DF2 relaxation (67 atoms): 152 s on 8 vCPUs (AMD EPYC).", "rev-vdW-DF2 single point (67 atoms): 149 s on 8 vCPUs (AMD EPYC).", "vdW-DF2 relaxation (67 atoms): 133 s on 8 vCPUs (AMD EPYC).", "vdW-DF2 single point (67 atoms): 117 s on 8 vCPUs (AMD EPYC).", "RPBE relaxation (67 atoms): 92 s on 8 vCPUs (AMD EPYC).", "RPBE single point (67 atoms): 144 s on 8 vCPUs (AMD EPYC)."]}